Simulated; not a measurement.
{"formula": "SrAu2(SO4)4", "space_group": "C2/c", "property": "orbital make-up of the electronic states", "method": {"name": "r²SCAN, with Löwdin's projections of the states", "program": "our DFT code", "known_error": "In our tests on 61 crystals, our DFT code and VASP agreed within 0.05 eV on a centre and 1 point on a share nine times in ten, but another choice of orbitals often changes a share by 10 to 60% of itself, and typically moves a centre by 0.1 eV, or by 0.3 for an early metal's d and 0.7 for a metal's p."}, "notes": ["Our DFT code projects the states on free atoms' orbitals, made orthogonal by Löwdin's method, and our own script averages over energy, so counts and shares are approximate.", "A shell's centre is the mean energy of the middle 80% of its filled states, over all its element's atoms, and its marks are the means around their 10% and 90% points. Its count includes its share of the bonds, so a formally empty shell has one too.", "What a shell has below the lowest energy that is counted, as in the 2s bands of N, O and F, is left out, so its count can be short.", "Energies are from the valence-band top, and states are counted down to −12 eV. A shell may have gaps between its marks, so its centre is a mean and needn't be a level. Weight in a distant band can pull a mark far out, and the centre too.", "The shares of the highest filled and the lowest empty state are means over any states that are degenerate with them. Those within 0.3 eV can differ, since a flatter band nearby can outweigh that state.", "The rest of the states lies in shells that aren't named, such as most elements' outer s, or in no orbital, as between the atoms. Most metals' empty p shells aren't projected on, so their neighbours' counts and shares take in part of that weight.", "The empty d shell of Sr is projected on for the shares, and not for the counts.", "The d shell of Sr is wide enough to take in part of the neighbours' states, so its weight in the filled states can be too high.", "These states are calculated without spin–orbit coupling, which would split Au 5d.", "The remaining notes are on the crystal's structure and ground state.", "In our tests on compounds of Rh, Ir, Pd, Pt or Au with oxygen or a halogen, the gap in r²SCAN was typically 30 to 50% narrower than HSE06's, which may itself be too wide."], "structure": {"cell": {"a": 9.8, "b": 15.754, "c": 10.566, "beta": 115.29}, "sites": [["Sr", "4e", 0, 0.371, 0.25], ["Au", "4a", 0, 0, 0], ["Au", "4c", 0.25, 0.25, 0], ["S", "8f", 0.0672, 0.1948, 0.5337], ["S", "8f", 0.2056, 0.4436, 1.005], ["O", "8f", 0.0068, 0.1186, 0.4348], ["O", "8f", 0.0365, 0.2116, 0.8944], ["O", "8f", 0.0584, 0.2643, 0.4418], ["O", "8f", 0.1267, 0.0386, 0.9037], ["O", "8f", 0.1404, 0.428, 0.1013], ["O", "8f", 0.1439, 0.4886, 0.4053], ["O", "8f", 0.1928, 0.3653, 0.9143], ["O", "8f", 0.2119, 0.1768, 0.6465]], "relaxed_in": "r²SCAN", "starting_structure": "a calculated one from the Materials Project"}, "values": {"filled_shells": {"Au 5d": {"electrons_per_atom": 8.9, "centre_eV": -3.45, "lower_mark_eV": -6.9, "upper_mark_eV": -1.4}, "S 3p": {"electrons_per_atom": 1.2, "centre_eV": -6.27, "lower_mark_eV": -8.4, "upper_mark_eV": -3.0}, "O 2p": {"electrons_per_atom": 4.8, "centre_eV": -3.18, "lower_mark_eV": -7.4, "upper_mark_eV": -0.7}}, "shares_within_0.3_eV_of_the_valence_band_top_percent": {"O 2p": 82, "Au 5d": 17, "the rest": 1}, "shares_within_0.3_eV_of_the_conduction_band_bottom_percent": {"O 2p": 51, "Au 5d": 40, "S 3p": 1, "the rest": 7}, "shares_of_the_highest_filled_state_percent": {"O 2p": 80, "Au 5d": 19, "the rest": 1}, "shares_of_the_lowest_empty_state_percent": {"O 2p": 48, "Au 5d": 41, "S 3p": 2, "Sr 4d": 1, "the rest": 8}}, "ground_state": {"method": "r²SCAN", "program": "our DFT code", "energy_above_hull_meV_per_atom": 0, "magnetic_order": "none"}, "run_times": {"this_property": ["Our DFT code, r²SCAN single point with density of states, 2 runs (46 atoms, 48 k-points, 294-point k-mesh for the density of states): 1.9 to 2.0 min each on 16 vCPUs (AMD EPYC).", "Of these, the runs added for the analysis of the shells (methods run: r²SCAN) used 30 vCPU-minutes.", "Of these, the runs added for the analysis of the band edges (methods run: r²SCAN) used 32 vCPU-minutes.", "A calculation may also rest on runs that weren't added for it."]}}